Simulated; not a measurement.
{"formula": "Rb3GdF6", "space_group": "C2/m", "property": "band gap", "method": {"name": "HSE06, without phonons or spin–orbit coupling", "program": "dft", "known_error": "In our tests on 19 halides to which it gave over 6 eV, HSE06 was 2 eV narrower than the measured gap on average."}, "notes": ["HSE06 with spin–orbit coupling isn't set up here for magnets.", "Coordinates of k are in the reciprocal axes of the conventional cell.", "The remaining notes are on the crystal's structure and ground state.", "r²SCAN can choose the wrong magnetic order, or give one to a crystal that really has none."], "caution": "The crystal's structure or ground state is in some doubt; see the notes after the results.", "structure": {"cell": {"a": 11.447, "b": 6.668, "c": 6.787, "beta": 124}, "sites": [["Rb", "2a", 0, 0, 0], ["Rb", "4i", 0.2458, 0, 0.7246], ["Gd", "2d", 0, 0.5, 0.5], ["F", "4i", 0.2851, 0, 0.1671], ["F", "8j", 0.0697, 0.2684, 0.3522]], "relaxed_in": "r²SCAN", "starting_structure": "a calculated one from the Open Quantum Materials Database"}, "values": {"band_gap_eV": 7.84, "gap_type": "direct", "valence_top_at": "Γ", "conduction_bottom_at": "Γ", "least_direct_gap_eV": 7.84, "band_gap_with_spin_orbit_eV": null}, "ground_state": {"method": "r²SCAN", "program": "dft", "energy_above_hull_meV_per_atom": 30, "band_gap_eV": 6.03, "magnetic_order": "ferromagnetic", "kind_of_order_is_decided_in_this_method": false}, "notes_on_the_results": {"notes": ["Both edges belong to the majority spin.", "The valence bands are as high at the zone-boundary point k = (0.5, 0.5, −0.5), to within 0.01 eV.", "The remaining notes are on the crystal's structure and ground state.", "Another structure of this formula, one built by analogy in space group P2_1/c, lies 8 meV per atom below the crystal.", "The magnetic order is undecided, since the lowest states are too close to rank with confidence."]}, "run_times": {"this_property": ["HSE06 single point with band energies (10 atoms, 3×3×3 k-mesh, bands at 5 k-points, spin-polarised): 32 s on 16 vCPUs (Intel Xeon)."]}}